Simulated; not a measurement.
{"formula": "In2GeS4", "space_group": "Pnma", "property": "point defect", "of": {"defect": "In vacancy", "site": ["In", "4c", 0.1247, 0.25, 0.6371]}, "method": {"name": "r²SCAN supercell at one k-point, searched from several starting structures in PBEsol, corrected for its size, and set against HSE06's band edges", "program": "VASP 6.6.1, with our DFT code for the band edges and the permittivity, and pydefect 0.10.1 for the correction"}, "notes": ["At a charge of −1 or above, the vacancy's holes can bond the anions around it in many ways. So further starting structures brought those anions together, or moved one towards the empty site. The most promising new structures, if any, were also relaxed in r²SCAN, and count where it finds them clearly lower. A still lower one isn't ruled out.", "Only the nearest neighbours are listed, so longer bonds may be left out."], "caution": "Some of these results are doubtful; see the notes after them.", "structure": {"cell": {"a": 12.707, "b": 3.891, "c": 12.839}, "sites": [["In", "4c", 0.0711, 0.25, 0.0955], ["In", "4c", 0.1247, 0.25, 0.6371], ["Ge", "4c", 0.3189, 0.25, 0.8662], ["S", "4c", 0.0889, 0.25, 0.4478], ["S", "4c", 0.265, 0.25, 0.1877], ["S", "4c", 0.3803, 0.25, 0.4741], ["S", "4c", 0.4673, 0.25, 0.7421]], "relaxed_in": "r²SCAN", "starting_structure": "a guess, made by putting other elements into another crystal's structure, and relaxing or resizing it with learned potentials"}, "values": {"host_band_gap_eV": 1.29, "stable_charges": null, "transition_levels": [{"charges": "-2/-3", "above_valence_band_eV": null, "below_conduction_band_eV": null}], "formation_energy_with_fermi_level_at_valence_band_top_eV": {"+1": 2.25, "-1": 2.52, "-2": null, "-3": 3.54}, "formation_energy_with_fermi_level_in_mid_gap_eV": 1.6, "growth_for_these_energies": {"favours_the_defect": "most", "chemical_potentials_from_elements_at_0_K_eV": {"In": -1.01}, "in_equilibrium_with": ["the phases into which the crystal would decompose, in its place", "elemental Ge", "solid GeS₂ from the Materials Project", "solid In₂S₃ from the Materials Project"]}}, "ground_state": {"method": "r²SCAN", "program": "our DFT code", "energy_above_hull_meV_per_atom": 43, "magnetic_order": "none"}, "notes_on_the_results": {"notes": ["Charges from +1 to −3 were calculated, in a supercell of 84 atoms whose images lie 11.7 Å apart. There, at one mean-value k-point, away from Γ, VASP relaxed 26 defect structures with PBEsol, and then, with r²SCAN, the best at each charge that the defect held. A relaxation stops, often at its first step in the second functional, once it is predicted to gain under 4 meV more in the first or 8 meV in the second, and that gain is counted. One that runs out of steps may have up to 50 meV left. The size correction (after Kumagai and Oba) uses a static permittivity of 13 to 21 by axis. Of two sites it is on the one that is lowest at a charge of −3, by 0.95 eV in PBEsol. Its other charges were started only there, and on another site its levels may differ.", "Aligned by the mean electrostatic potential, HSE06's valence-band top lies 0.27 eV below r²SCAN's, and its conduction-band bottom 0.13 eV above r²SCAN's, whose gap is 0.90 eV with the supercell's settings. Unless it is said below, a deep level stays put while those edges move, so its depth changes by that edge's shift.", "The level (−2/−3) isn't settled: at a charge of −2, the search for a trapped hole found only one that has at most a quarter of its orbital on any one atom, and whose depth this method can't give. Whatever that state's energy, the charges −1 and −3 cross 0.51 eV above the valence-band top and 0.78 eV below the conduction-band bottom.", "At a charge of −3, its 4 nearest S (at first 2.47 to 2.53 Å away) move about 0.1 Å outwards. At a charge of −1, one S atom nearby moves 1.4 Å towards the site, and then has 1 S at 2.06 Å and 1 Ge at 2.43 Å. At a charge of +1, one S atom nearby moves 2.2 Å, into the empty site, and then has 2 S at 2.09 Å.", "These energies put the crystal 43 meV per atom above its competing phases of other formulas, so it is taken as level with them, which narrows the chemical potentials' range or fixes them.", "The following capture's numbers are only for information, and aren't settled, since the energy of one of its two charges isn't. At a charge of +1 the defect can capture an electron from the conduction-band bottom, which frees 1.06 eV. The atoms then move, by 11.0 amu^½ Å in mass-weighted distance, and give 1.23 eV to phonons, which is more than that, so it gives off no light. Of that relaxation, 0.08 eV is the correction for the cell's size, mostly for the ions' polarisation beyond it. The motion and its forces are only those within the cell. By the forces that set off that motion, the phonons' mean energy is 8 meV, and so the Huang–Rhys factor is 151. The two states' parabolas cross 0.01 eV up, which is the classical barrier to capture without light. Any error in HSE06's gap passes into these energies. This capture is at the level (+1/0), 0.24 eV above the valence-band top and 1.06 eV below the conduction-band bottom. That isn't among the levels above, since the state at a charge of 0 misses being stable by 0.10 eV where it comes nearest. In that state, with one unpaired electron and 41% of the atoms' spin on one S and one Ge, one S atom nearby moves 1.4 Å, and then has 1 S at 2.03 Å and 1 Ge at 2.39 Å.", "These further numbers aren't settled. A state at a charge of −2 isn't counted, since a carrier might trap itself more deeply. If it is counted, then by r²SCAN's own states, at +1, 0, −1, −2 and −3, the metastable (−2/−3) lies 0.30 eV above the valence-band top. A carrier in a wide orbital is counted from its band edge there, and moves with it from r²SCAN to HSE06. The energy of a hole in a wide orbital depends on the cell. At its one k-point, the perfect crystal's highest filled level lies 0.19 eV below the valence-band top. At a charge of −2 the search for a trapped hole found one that is bound by 0.54 eV, but only 15% of it lies on its leading atom. The distortion that traps the hole costs 0.23 eV, so that its light would peak at 0.53 eV.", "With the Fermi level at the valence-band top, Ge on In's site and a distant vacancy of Ge together cost 0.8 eV less, so there this vacancy may turn into such a pair. Whether a charge more positive than −2 is stable isn't known, since that turns on an energy that this method can't give.", "These numbers aren't settled, and are only for information. The charges that came out stable are +1, −1 and −3. With the Fermi level at the valence-band top, the formation energy came out at 2.48 eV at a charge of 0 and 3.29 eV or less at −2. A bound isn't a run's energy, but that of the next charge with a weakly bound carrier added. Counted from the valence-band top, the runs put the level (+1/−1) at 0.14 eV and the level (−1/−3) at 0.51 eV.", "With the Fermi level less than 0.11 eV below the conduction-band bottom its energy is below zero, so it would form until it had pushed the Fermi level back.", "The remaining notes are on the crystal's structure and ground state.", "At its size, the gap in r²SCAN is typically 20 to 40% too narrow, by our tests, and can be under half the real one."], "on_the_method": {"known_error": "This sort of defect wasn't checked systematically, but donors' levels deeper than 0.1 eV were 0.4 eV from measured ones on average, and anion vacancies' 0.6 eV; formation energies were 0.5 eV off for Schottky and Frenkel pairs, nearly all in halides, and a like calculation of neutral oxygen vacancies was 0.8 eV off."}}, "run_times": {"this_property": ["Our DFT code, r²SCAN single point (28 atoms, 20 k-points): 21 s on 4 vCPUs (AMD EPYC).", "Our DFT code, HSE06 single point (28 atoms, 24 k-points): 3.4 min on 32 vCPUs (AMD EPYC).", "Our DFT code, r²SCAN single point with band energies (28 atoms, 32 k-points, bands at 4 k-points): 24 s on 4 vCPUs (AMD EPYC).", "Our DFT code, r²SCAN DFPT Γ-point phonons, permittivity and Born charges with their ground state (28 atoms, 40 k-points, 176-point k-mesh for the density and further k-points of its own for the field's response): 5.3 min on 16 vCPUs (AMD EPYC).", "pydefect, finite-size charge corrections, 38 runs: 2 to 5 s each on 4 vCPUs, summing to 1.7 min.", "Its runs, timed or not, include those on the perfect crystal, and any on an element, but not those behind its hull of competing phases."]}}